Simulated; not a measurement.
{"formula": "AgZrGe2O7", "space_group": "C2", "property": "band gap", "method": {"name": "HSE06, without phonons or spin–orbit coupling", "program": "dft", "known_error": "We have no test on such magnets, and in our tests on 44 magnetic insulators of 3d metals HSE06 missed the measured gap by 0.7 eV on average."}, "notes": ["Whether the gap is direct is judged in the zone of the magnetic cell, which is twice as large as the crystal's primitive cell and folds its bands.", "The remaining notes are on the crystal's structure and ground state.", "r²SCAN can choose the wrong magnetic order, or give one to a crystal that really has none."], "structure": {"cell": {"a": 6.955, "b": 8.741, "c": 4.973, "beta": 103.91}, "sites": [["Ag", "2a", 0, 0, 0], ["Zr", "2a", 0, 0.6172, 0], ["Ge", "4c", 0.2095, 0.2888, 0.4143], ["O", "2b", 0, 0.2112, 0.5], ["O", "4c", 0.1069, 0.8035, 0.2759], ["O", "4c", 0.1654, 0.465, 0.254], ["O", "4c", 0.2466, 0.6482, 0.8181]], "relaxed_in": "r²SCAN", "starting_structure": "a calculated one from the Open Quantum Materials Database"}, "values": {"band_gap_eV": 2.06, "gap_type": "indirect", "least_direct_gap_eV": 2.21, "sizes_of_the_largest_moments_within_atomic_spheres_μB": {"Ag": 0.53}}, "ground_state": {"method": "r²SCAN", "program": "dft", "energy_above_hull_meV_per_atom": 73, "band_gap_eV": 0.73, "magnetic_order": "antiferromagnetic"}, "run_times": {"this_property": ["HSE06 single point with band energies (22 atoms, 24 k-points, bands at 8 k-points, spin-polarised): 82 s on 16 vCPUs (AMD EPYC)."]}}